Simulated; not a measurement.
{"formula": "MnAl5", "space_group": "P6_322", "property": "magnetic moments under pressure", "method": {"name": "r²SCAN, from cells of slightly less and more volume with the shape and atoms relaxed, at 0 K", "program": "dft", "known_error": "In our tests of r²SCAN on three strongly magnetic metals, the net moment's fall with pressure was within 12% of the measured one in two of them, but three times too small in YFe₂, and in 29 crystals whose d ln m/d ln V was 1 or more, another meta-GGA found no magnetic order in half, and typically differed by a factor of two in the rest."}, "notes": ["The remaining notes are on the crystal's structure and ground state.", "r²SCAN can give a metal moments that are too large, or that the real one lacks, and can choose the wrong order."], "caution": "The crystal's structure or ground state is in some doubt; see the notes after the results.", "structure": {"cell": {"a": 4.81, "c": 8.942}, "sites": [["Mn", "2c", "1/3", "2/3", 0.25], ["Al", "2b", 0, 0, 0.25], ["Al", "2d", "1/3", "2/3", 0.75], ["Al", "6g", 0.6592, 0, 0]], "relaxed_in": "r²SCAN", "starting_structure": "a calculated one from the Open Quantum Materials Database"}, "values": {"log_moment_slope_with_log_volume": 1.83, "hydrostatic_bulk_modulus_GPa": 82.0}, "ground_state": {"method": "r²SCAN", "program": "dft", "energy_above_hull_meV_per_atom": 43, "magnetic_order": "antiferromagnetic"}, "notes_on_the_results": {"notes": ["With 2% less and more volume (steps of 0.02 in ln V), and the shape and atoms relaxed, in the same magnetic order, the pressure changes by +1.71 and −1.57 GPa, which is a bulk modulus of 82.0 GPa. Each 1% of volume changes a by 0.33% and c by 0.34%.", "The integral of the spin density's size, which is 0.63 μB per atom, changes by −3.82% when squeezed and by +3.51% when stretched, so d ln m/d ln V is 1.83.", "The remaining notes are on the crystal's structure and ground state.", "In its magnetic order, a distortion strains the crystal by up to 0.8% and shifts atoms by up to 0.01 Å, which is averaged out in the structure that is given."]}, "run_times": {"this_property": ["r²SCAN relaxation in a fixed cell, 6 runs (24 atoms, 270 k-points, spin-polarised): from 35 s (2 steps) to 58 s (3 steps) on 16 vCPUs (AMD EPYC), summing to 4.8 min."]}}